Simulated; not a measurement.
{"formula": "LiCoO2", "space_group": "R-3m", "property": "an insulator's quasiparticle gap, as photoemission measures it", "method": {"name": "G₀W₀, starting from the crystal as relaxed in r²SCAN+U (U = 2.3 eV on Co)", "program": "dft", "settings": {"start": "HSE06"}, "as_run": ["G₀W₀ from HSE06, by the DFT code, on the structure that r²SCAN+U relaxed in the DFT code, with the screening's full dependence on frequency and without spin–orbit coupling or phonons."], "by_quantity": ["band gap, least direct gap: G₀W₀ from HSE06"], "in_general": "One step of many-body perturbation theory corrects a starting functional's band edges for screened exchange and correlation. Excitons, phonons and spin–orbit coupling, which usually lower absorption edges, are left out. Started from r²SCAN it averaged 0.1 eV above 24 simple solids' measured gaps, and started from HSE06 0.3, scattering by 0.2. From r²SCAN, shallow filled d levels left gaps too narrow, by 1.4 eV in CuCl and 0.5 in ZnO, probably partly because our basis is incomplete. The DFT code calculates the quasiparticle levels. Our own scripts extrapolate them in plane waves and k-points, interpolate the corrections onto the crystal's denser bands, and for heavy atoms may estimate spin–orbit coupling from its effect in r²SCAN."}, "caution": "Some of these results are doubtful; see the notes after them.", "structure": {"cell": {"a": 2.807, "c": 14.002}, "sites": [["Li", "3a", 0, 0, 0], ["Co", "3b", 0, 0, 0.5], ["O", "6c", 0, 0, 0.2398]], "relaxed_in": "r²SCAN+U (U = 2.3 eV on Co)", "starting_structure": "a measured one from the Crystallography Open Database"}, "values": {"band_gap_by_G₀W₀_from_HSE06_in_eV": 4.41, "least_direct_gap_by_G₀W₀_from_HSE06_in_eV": 4.49, "excess_of_the_least_direct_gap_over_the_band_gap_by_G₀W₀_from_HSE06_in_eV": 0.09}, "notes_on_the_results": {"notes": ["G₀W₀ from HSE06, by the DFT code, on the structure that r²SCAN+U relaxed in the DFT code, with the screening's full dependence on frequency and without spin–orbit coupling or phonons.", "Band gap by G₀W₀: 4.41 eV, indirect, from a point near k = (0.12, 0.06, 1.44) to a point near k = (0.27, 0, 1.14). The least direct gap is 4.49 eV, at a point near k = (0.23, 0, 1.17). Here k is in the reciprocal axes of the conventional cell.", "In HSE06, G₀W₀'s two edge states lie 4.23 eV apart. With bare exact exchange in place of HSE06's exchange and correlation they would lie 17.1 eV apart, so screening takes back 12.7 eV. The quasiparticles' weights Z are 0.75 at the top and 0.75 at the bottom.", "Convergence: 256 k-points, with the screening and the empty bands cut off at 100 eV, give an unconverged 4.61 eV. Extrapolating the mesh, from 128 and 256 points, changes that by −0.01 eV. Extrapolating the basis, by runs with harder PAW files and cutoffs of up to 600 eV on a coarser mesh, from r²SCAN, changes it by −0.20 eV. An edge lies between the mesh's points, where the correction is interpolated. The numerical error is about ±0.10 eV, mostly from the basis.", "If the gap lies between d levels of Co, it is among the least sure in GW, and two starts can differ by over 0.5 eV. "], "on_the_method": {"caveats": ["An edge lies between the mesh's points, where the correction is interpolated. The numerical error is about ±0.10 eV, mostly from the basis."], "uncertainty_of_the_calculation": {"band gap": "0.1 eV"}}}, "run_times": {"this_calculation": ["G₀W₀@HSE06 quasiparticle energies with their ground state, 2 runs (4 atoms, 88 bands, 100 eV screening cutoff): 73 s (128 k-points) and 2.8 min (256 k-points) on 4 vCPUs (Intel Xeon).", "G₀W₀@r²SCAN quasiparticle energies with their ground state, 4 runs (4 atoms, 16 k-points): from 3 s (88 bands, 100 eV screening cutoff) to 6.8 min (1,079 bands, 600 eV screening cutoff) on 4 vCPUs (Intel Xeon), summing to 9.1 min.", "r²SCAN+U single point with band energies (4 atoms, 1,323 k-points, bands at 23 k-points): 3 s on 4 vCPUs (Intel Xeon).", "Together these used 53 vCPU-minutes."]}}